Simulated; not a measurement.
{"formula": "NaInP2O7", "space_group": "C2", "property": "band gap", "method": {"name": "HSE06, without phonons or spin–orbit coupling, but for the values that name the coupling", "program": "dft", "known_error": "In our tests on crystals other than halides to which it gave 4 to 6 eV, HSE06 missed 14 measured band gaps by 0.4 eV on average, nearly always too narrow, and 28 edges of absorption by as much, either way."}, "notes": ["Coordinates of k are in the reciprocal axes of the conventional cell."], "structure": {"cell": {"a": 6.787, "b": 8.615, "c": 4.601, "beta": 101.32}, "sites": [["Na", "2a", 0, 0, 0], ["In", "2a", 0, 0.6178, 0], ["P", "4c", 0.2063, 0.288, 0.4155], ["O", "2b", 0, 0.2286, 0.5], ["O", "4c", 0.1429, 0.7998, 0.2943], ["O", "4c", 0.1753, 0.4432, 0.2586], ["O", "4c", 0.2472, 0.657, 0.7831]], "relaxed_in": "r²SCAN", "starting_structure": "a calculated one from the Alexandria database"}, "values": {"band_gap_eV": 5.87, "gap_type": "indirect", "valence_top_at": "zone-boundary point k = (0, 0, 0.5)", "conduction_bottom_at": "Γ", "least_direct_gap_eV": 6.16, "least_direct_gap_at": "Γ", "band_gap_with_spin_orbit_eV": 5.87}, "ground_state": {"method": "r²SCAN", "program": "dft", "energy_above_hull_meV_per_atom": 9, "band_gap_eV": 4.68, "magnetic_order": "none"}, "notes_on_the_results": {"notes": ["Spin–orbit coupling doesn't change the gap in r²SCAN on this structure, and so is taken not to change HSE06's.", "The remaining notes are on the crystal's structure and ground state.", "The crystal lies 9 meV per atom above another structure of this formula, a measured one (COD 4000466) in space group P2_1/c."]}, "run_times": {"this_property": ["HSE06 single point with band energies (11 atoms, 48 k-points, bands at 4 k-points): 10 s on 16 vCPUs (Intel Xeon).", "r²SCAN+SOC single point with band energies (11 atoms, 75 k-points, with a search for the band edges over many further k-points): 23 s on 16 vCPUs (Intel Xeon).", "Together these used 8.8 vCPU-minutes.", "Of these, the runs added for a study of the band edges with spin–orbit coupling (methods run: r²SCAN+SOC) used 6.1 vCPU-minutes.", "A calculation may also rest on runs that weren't added for it."]}}